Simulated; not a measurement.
{"subject": "Diffusion of As along the coincidence interface of Cu(111) with N-terminated TiN(111)", "series": ["Solutes and the host's own atoms diffusing along the coincidence interface of Cu(111) with N-terminated TiN(111), in which the moving element changes", "Diffusion of As along interfaces of Cu (fcc), in which the liner or cap changes"], "method": "Plane-wave PAW r²SCAN, at a cutoff of 510 eV, with no spin–orbit coupling, zero-point energy, tunnelling or entropy. The periodic cell has 147 sites and one defect, 8.8 Å from its images. Its size is fixed, as are the atoms at its second interface, 14.0 Å away through the Cu and 8.9 Å on the other side. The perfect crystal's cell has 108 sites, and meshes that are about as dense. A learned potential proposed the defect's forms and the hops between them, some of several atoms at once, from 4.5 Å into the Cu, where heights are negative, to 1.0 Å beyond the interface. The guest wasn't tried on the sites of the TiN or inside that, where it may lie lower. An optimiser of ours then relaxed on r²SCAN's forces the forms that might be lowest, and the forms and saddles of the lowest routes, aiming at 0.03 eV/Å, on 6 k-points and with a Gaussian smearing of 0.25 eV. Those runs had no spin. It passed by those of the host's hops that the potential, corrected by the case's DFT results, put about 0.3 eV or more under their route's top. Hops in which atoms pass from site to site in a ring round the cell were left out. Each relaxed hop was traced from end to end, in steps that move no atom by more than about 1 Å, so a short one may have no points but its ends and its top. No frequencies were calculated. Each energy is a single point on 36 k-points, with a search for lower electronic states, extrapolated from a smearing of 0.15 eV. There the program solves a few k-points and interpolates to the rest, and the search's trials take a coarser mesh. The other methods are such single points on r²SCAN's deciding structures, on 36 k-points, scaled to their own volume of Cu: PBEsol (480 eV, lengths × 0.9964) and RPBE (480 eV, lengths × 1.0269). Lengths, charges and moments are r²SCAN's. A route is a chain of hops that carries As on without end, at least partly along the named direction, and its migration barrier is its highest point over that defect's lowest form. A guest and its vacancy or extra atom travel together, within about half the cell's width, so routes on which they part are left out. Each activation energy counts from the lowest state in its own cell, so where the interface binds the mover it can have a higher one than the crystal and still carry more. An activation energy adds the cost of forming that defect from the lowest state of As in the same cell, with the host's atoms taken from or given to the perfect crystal.", "known_errors": "In random cases without a gap, a second search, twice as hard and on another potential, changed the easiest direction's value by 0.03 eV on average (2% of the mean value), and by over 0.1 eV in 4 of 32, and the other direction's by 0.02 eV on average (1% of the mean value), and by over 0.1 eV in 3 of 32. In tests, mostly of metals' grain boundaries, a new search in a cell of about twice the area changed the easiest direction's value by 0.15 eV on average (8% of the mean value), and by over 0.1 eV in 7 of 12, and the other direction's by 0.13 eV on average (6% of the mean value), and by over 0.1 eV in 3 of 11. One ordered boundary or interface at 0 K isn't a real one, which is more disordered and has many routes.", "lab_check": "This sort missed its lab check, of activation energies along wires' interfaces. Differences between liners or caps were off by 0.39 eV, or 128% of their measured size. Real liners and caps are often amorphous, and ours are crystals.", "clean_interface": {"method": "r²SCAN", "surface_cells_of_wire_and_partner": [4, 3], "angle_between_their_shortest_lattice_vectors_deg": 30.0, "wire_strain_percent": 0, "partner_principal_strains_percent": [-2.4, -2.4], "wire_thickness_A": 14.0, "partner_thickness_A": 8.9, "wire_atoms_in_a_full_layer": 12, "wire_atoms_added_at_the_interface": 0, "wires_outer_layers": [{"atoms": 12, "spacing_from_the_partners_first_layer_A": 1.69}], "pairs_across_the_interface": {"Cu-N": {"shortest_A": 1.9, "within_2.44_A": {"pairs_per_nm2": 31.6, "mean_A": 2.13}}, "Cu-Ti": {"shortest_A": 2.81, "within_3.5_A": {"pairs_per_nm2": 27.1, "mean_A": 3.06}}}, "work_of_separation_J_m2": 2.07, "work_of_parting_one_layer_within_the_wire_J_m2": 3.47, "found_by": "learned potentials' searches over translations and the number of the wire's atoms, with the lowest forms relaxed in r²SCAN. The orientation and termination were chosen, and the interface was kept sharp."}, "in_the_perfect_crystal": [{"defect": "As on a site", "searched": {"PET-MAD": {"starts": 5, "forms": 1}, "r²SCAN": {"forms": 1}}, "forms": [{"form": "A", "As": {"neighbours_A": {"Cu": [2.56, 2.57, 2.57, 2.57, 2.57, 2.57, 2.57, 2.57, 2.57, 2.57, 2.57, 2.57]}, "next_atom_beyond_those_A": 3.6, "Voronoi_volume_A3": 12.0, "from_the_nearest_Cu_site_A": 0.0, "Bader_charge_e": -0.37}, "over_the_lowest_form_eV": {"r²SCAN": 0.0}}], "lowest_form_over_the_lowest_state_of_As_here_eV": {"r²SCAN": 0.0, "PBEsol": 0.0, "RPBE": 0.0}}, {"defect": "As in place of Cu, with one Cu vacancy", "searched": {"PET-MAD": {"starts": 20, "forms": 5, "paths": 10}, "r²SCAN": {"forms": 1, "paths": 2, "further_tops_looked_at": 1}}, "forms": [{"form": "A", "As": {"neighbours_A": {"Cu": [2.51, 2.51, 2.51, 2.51, 2.56, 2.56, 2.6, 2.6, 2.6, 2.6, 2.61]}, "next_atom_beyond_those_A": 3.53, "Voronoi_volume_A3": 12.9, "from_the_nearest_Cu_site_A": 0.09, "Bader_charge_e": -0.37}, "emptiest_Cu_site_before_it_was_emptied": {"neighbours_A": {"Cu": [2.53, 2.53, 2.53, 2.53, 2.53, 2.53, 2.53, 2.53, 2.53, 2.53, 2.53, 2.53]}, "next_atom_beyond_those_A": 3.58, "Voronoi_volume_A3": 11.4}, "nearest_atom_to_that_site_now_A": 2.44, "As_to_that_A": 2.44, "over_the_lowest_form_eV": {"r²SCAN": 0.0}}], "lowest_form_over_the_lowest_state_of_As_here_eV": {"r²SCAN": 0.84, "PBEsol": 0.96, "RPBE": 0.75}, "main_hops": [{"hop": 1, "between_forms": ["A", "A"], "atoms_that_move_A": [["As", 2.36]], "As_at_the_top": {"neighbours_A": {"Cu": [2.33, 2.33, 2.34, 2.34, 2.77, 2.77, 2.77, 2.78]}, "next_atom_beyond_those_A": 3.34, "Voronoi_volume_A3": 14.7, "Bader_charge_e": -0.25}, "top_over_its_two_ends_eV": {"r²SCAN": [0.58, 0.58]}, "top_over_the_lowest_form_eV": {"r²SCAN": 0.58}}, {"hop": 2, "between_forms": ["A", "A"], "atoms_that_move_A": [["Cu", 2.52]], "Cu_at_the_top": {"neighbours_A": {"Cu": [2.32, 2.35, 2.36, 2.69, 2.7, 2.79, 2.79], "As": [2.33]}, "next_atom_beyond_those_A": 3.29, "Voronoi_volume_A3": 14.6, "Bader_charge_e": 0.12}, "top_over_its_two_ends_eV": {"r²SCAN": [0.8, 0.8]}, "top_over_the_lowest_form_eV": {"r²SCAN": 0.8}}], "lowest_route_in_any_direction": {"hops_in_a_repeat": 4, "repeat_A": 2.53, "highest_hop": 2, "migration_barrier_eV": {"r²SCAN": 0.8, "PBEsol": 0.82, "RPBE": 0.68}}}, {"defect": "As as an interstitial, or on a site beside an interstitial Cu atom", "not_calculated": "The learned potential put this defect's forms, and any routes that it found, over 1 eV above another's."}], "at_the_interface": [{"defect": "As on a site", "searched": {"PET-MAD": {"starts": 20, "forms": 4}, "r²SCAN": {"forms": 3}}, "forms": [{"form": "A", "As": {"height_A": -2.91, "neighbours_A": {"Cu": [2.44, 2.54, 2.54, 2.54, 2.55, 2.56, 2.56, 2.57, 2.59, 2.59, 2.61, 2.62]}, "next_atom_beyond_those_A": 3.58, "Voronoi_volume_A3": 11.8, "from_the_nearest_Cu_site_A": 0.01, "Bader_charge_e": -0.36}, "over_the_lowest_form_eV": {"r²SCAN": 0.0}}, {"form": "B", "As": {"height_A": -2.84, "neighbours_A": {"Cu": [2.55, 2.55, 2.55, 2.55, 2.55, 2.55, 2.57, 2.57, 2.57, 2.61, 2.61, 2.62]}, "next_atom_beyond_those_A": 3.49, "Voronoi_volume_A3": 12.0, "from_the_nearest_Cu_site_A": 0.02, "Bader_charge_e": -0.35}, "over_the_lowest_form_eV": {"r²SCAN": 0.08}}], "lowest_form_over_the_lowest_state_of_As_here_eV": {"r²SCAN": 0.12, "PBEsol": 0.0, "RPBE": 0.15}}, {"defect": "As in place of Cu, with one Cu vacancy", "searched": {"PET-MAD": {"starts": 96, "forms": 64, "paths": 182}, "r²SCAN": {"forms": 13, "paths": 10, "further_tops_looked_at": 12}}, "forms": [{"form": "A", "As": {"height_A": -2.86, "neighbours_A": {"Cu": [2.42, 2.5, 2.5, 2.54, 2.56, 2.56, 2.57, 2.59, 2.59, 2.59, 2.63]}, "next_atom_beyond_those_A": 3.54, "Voronoi_volume_A3": 12.6, "from_the_nearest_Cu_site_A": 0.06, "Bader_charge_e": -0.37}, "emptiest_Cu_site_before_it_was_emptied": {"height_A": -0.81, "neighbours_A": {"N": [2.17, 2.18]}, "next_atom_beyond_those_A": 2.51, "Voronoi_volume_A3": 10.9}, "nearest_atom_to_that_site_now_A": 2.2, "As_to_that_A": 2.5, "over_the_lowest_form_eV": {"r²SCAN": 0.0}}, {"form": "B", "As": {"height_A": -2.86, "neighbours_A": {"Cu": [2.4, 2.5, 2.51, 2.53, 2.56, 2.57, 2.57, 2.58, 2.58, 2.6, 2.63]}, "next_atom_beyond_those_A": 3.54, "Voronoi_volume_A3": 12.6, "from_the_nearest_Cu_site_A": 0.06, "Bader_charge_e": -0.37}, "emptiest_Cu_site_before_it_was_emptied": {"height_A": -0.81, "neighbours_A": {"N": [2.17, 2.18]}, "next_atom_beyond_those_A": 2.51, "Voronoi_volume_A3": 10.9}, "nearest_atom_to_that_site_now_A": 2.19, "As_to_that_A": 2.49, "over_the_lowest_form_eV": {"r²SCAN": 0.02}}, {"form": "C", "As": {"height_A": -2.77, "neighbours_A": {"Cu": [2.49, 2.5, 2.51, 2.52, 2.55, 2.57, 2.58, 2.59, 2.62, 2.65, 2.66]}, "next_atom_beyond_those_A": 3.43, "Voronoi_volume_A3": 12.9, "from_the_nearest_Cu_site_A": 0.09, "Bader_charge_e": -0.36}, "emptiest_Cu_site_before_it_was_emptied": {"height_A": -0.81, "neighbours_A": {"N": [2.17, 2.18]}, "next_atom_beyond_those_A": 2.51, "Voronoi_volume_A3": 10.9}, "nearest_atom_to_that_site_now_A": 2.19, "As_to_that_A": 2.43, "over_the_lowest_form_eV": {"r²SCAN": 0.07}}, {"form": "D", "As": {"height_A": -0.99, "neighbours_A": {"N": [1.93]}, "next_atom_beyond_those_A": 2.37, "Voronoi_volume_A3": 12.8, "from_the_nearest_Cu_site_A": 0.84, "Bader_charge_e": 0.23}, "emptiest_Cu_site_before_it_was_emptied": {"height_A": -0.81, "neighbours_A": {"N": [2.17, 2.18]}, "next_atom_beyond_those_A": 2.51, "Voronoi_volume_A3": 10.9}, "nearest_atom_to_that_site_now_A": 1.9, "As_to_that_A": 1.9, "over_the_lowest_form_eV": {"r²SCAN": 0.74}}, {"form": "E", "As": {"height_A": -1.31, "neighbours_A": {"Cu": [2.34, 2.34, 2.36, 2.45, 2.47, 2.57, 2.57, 2.65], "N": [2.65, 2.69]}, "next_atom_beyond_those_A": 3.27, "Voronoi_volume_A3": 12.4, "from_the_nearest_Cu_site_A": 0.5, "Bader_charge_e": -0.12}, "emptiest_Cu_site_before_it_was_emptied": {"height_A": -0.81, "neighbours_A": {"N": [2.17, 2.18]}, "next_atom_beyond_those_A": 2.51, "Voronoi_volume_A3": 10.9}, "nearest_atom_to_that_site_now_A": 2.21, "As_to_that_A": 2.58, "over_the_lowest_form_eV": {"r²SCAN": 0.81}}, {"form": "F", "As": {"height_A": -1.29, "neighbours_A": {"Cu": [2.32, 2.36, 2.36, 2.45, 2.5, 2.53, 2.64, 2.64], "N": [2.62, 2.69]}, "next_atom_beyond_those_A": 3.31, "Voronoi_volume_A3": 12.4, "from_the_nearest_Cu_site_A": 0.49, "Bader_charge_e": -0.11}, "emptiest_Cu_site_before_it_was_emptied": {"height_A": -0.81, "neighbours_A": {"N": [2.17, 2.18]}, "next_atom_beyond_those_A": 2.51, "Voronoi_volume_A3": 10.9}, "nearest_atom_to_that_site_now_A": 2.2, "As_to_that_A": 2.53, "over_the_lowest_form_eV": {"r²SCAN": 0.81}}, {"form": "G", "As": {"height_A": -1.28, "neighbours_A": {"Cu": [2.34, 2.35, 2.36, 2.5, 2.55, 2.58, 2.59, 2.61, 2.67], "N": [2.65, 2.66]}, "next_atom_beyond_those_A": 3.29, "Voronoi_volume_A3": 11.9, "from_the_nearest_Cu_site_A": 0.48, "Bader_charge_e": -0.13}, "emptiest_Cu_site_before_it_was_emptied": {"height_A": -0.81, "neighbours_A": {"N": [2.17, 2.18]}, "next_atom_beyond_those_A": 2.51, "Voronoi_volume_A3": 10.9}, "nearest_atom_to_that_site_now_A": 2.19, "As_to_that_A": 4.33, "over_the_lowest_form_eV": {"r²SCAN": 1.03}}], "lowest_form_over_the_lowest_state_of_As_here_eV": {"r²SCAN": 0.0, "PBEsol": 0.09, "RPBE": 0.0}, "main_hops": [{"hop": 1, "between_forms": ["E", "F"], "atoms_that_move_A": [["As", 2.49]], "As_at_the_top": {"height_A": -0.97, "neighbours_A": {"N": [1.87]}, "next_atom_beyond_those_A": 2.3, "Voronoi_volume_A3": 13.9, "Bader_charge_e": 0.31}, "top_over_its_two_ends_eV": {"r²SCAN": [0.19, 0.19]}, "top_over_the_lowest_form_eV": {"r²SCAN": 1.0}}, {"hop": 2, "between_forms": ["one that isn't listed", "one that isn't listed"], "atoms_that_move_A": [["Cu", 1.88]], "Cu_at_the_top": {"height_A": -0.96, "neighbours_A": {"N": [1.89]}, "next_atom_beyond_those_A": 2.3, "Voronoi_volume_A3": 13.2, "Bader_charge_e": 0.32}, "top_over_the_lowest_form_eV": {"r²SCAN": 1.22}}, {"hop": 3, "between_forms": ["D", "G"], "atoms_that_move_A": [["Cu", 2.27], ["As", 0.87]], "As_at_the_top": {"height_A": -0.98, "neighbours_A": {"N": [1.92]}, "next_atom_beyond_those_A": 2.4, "Voronoi_volume_A3": 12.2, "Bader_charge_e": 0.22}, "top_over_its_two_ends_eV": {"r²SCAN": [0.5, 0.2]}, "top_over_the_lowest_form_eV": {"r²SCAN": 1.23}}, {"hop": 4, "between_forms": ["E", "G"], "atoms_that_move_A": [["Cu", 2.39]], "Cu_at_the_top": {"height_A": -0.97, "neighbours_A": {"N": [1.89]}, "next_atom_beyond_those_A": 2.31, "Voronoi_volume_A3": 13.7, "Bader_charge_e": 0.31}, "top_over_its_two_ends_eV": {"r²SCAN": [0.43, 0.21]}, "top_over_the_lowest_form_eV": {"r²SCAN": 1.24}}, {"hop": 5, "between_forms": ["D", "one that isn't listed"], "atoms_that_move_A": [["Cu", 2.6], ["As", 0.84]], "As_at_the_top": {"height_A": -1.33, "neighbours_A": {"Cu": [2.33, 2.34, 2.37, 2.41, 2.44, 2.46, 2.62], "N": [2.71, 2.73]}, "next_atom_beyond_those_A": 2.93, "Voronoi_volume_A3": 12.4, "Bader_charge_e": -0.1}, "top_over_the_lowest_form_eV": {"r²SCAN": 1.24}}], "lowest_route_along_[-101]": {"hops_in_a_repeat": 17, "repeat_A": {"[-101]": 2.53, "[1-21]": 4.38}, "highest_hop": 5, "migration_barrier_eV": {"r²SCAN": 1.24, "PBEsol": 1.41, "RPBE": 0.69}}, "lowest_route_along_[1-21]": {"hops_in_a_repeat": 17, "repeat_A": {"[-101]": 2.53, "[1-21]": 4.38}, "highest_hop": 5, "migration_barrier_eV": {"r²SCAN": 1.24, "PBEsol": 1.41, "RPBE": 0.69}}}, {"defect": "As as an interstitial, or on a site beside an interstitial Cu atom", "not_calculated": "The learned potential put this defect's forms, and any routes that it found, over 1 eV above another's."}], "result": {"in the perfect crystal": {"carried_in_r²SCAN_by": "As in place of Cu, with one Cu vacancy", "activation_energy_eV": {"r²SCAN": 1.64, "PBEsol": 1.78, "RPBE": 1.43}}, "along [-101]": {"carried_in_r²SCAN_by": "As in place of Cu, with one Cu vacancy", "activation_energy_eV": {"r²SCAN": 1.24, "PBEsol": 1.49, "RPBE": 0.69}}, "along [1-21]": {"carried_in_r²SCAN_by": "As in place of Cu, with one Cu vacancy", "activation_energy_eV": {"r²SCAN": 1.24, "PBEsol": 1.49, "RPBE": 0.69}}, "segregation_energy_eV_negative_if_bound": {"r²SCAN": 0.0, "PBEsol": 0.07, "RPBE": -0.06}, "easiest_top_over_the_lowest_state_in_the_perfect_crystal_eV": {"r²SCAN": 1.24, "PBEsol": 1.56, "RPBE": 0.63}, "easiest_direction_less_the_perfect_crystal_eV": {"r²SCAN": -0.39, "PBEsol": -0.29, "RPBE": -0.74}, "agreement": "The methods agree on the sign. In r²SCAN, PBEsol and RPBE the activation energy is lower along the interface. They span 0.45 eV, or 61% of the largest.", "with_the_segregation_energy_counted": {"about": "That difference plus the segregation energy is the change in the activation energy of the flux of As, while it's dilute and in equilibrium with the perfect crystal. A strongly bound one soon fills its sites, and then gains less.", "easiest_direction_less_the_perfect_crystal_eV": {"r²SCAN": -0.4, "PBEsol": -0.22, "RPBE": -0.81}, "agreement": "The methods agree on the sign. In r²SCAN, PBEsol and RPBE that flux has a lower activation energy along the interface. They span 0.59 eV, or 73% of the largest."}, "log10_rates": {"about": "The common logarithm of (kT/h) exp(−E/kT), per second, with that activation energy as E. The prefactor is assumed, and entropies and correlation are left out, so it may be off by a few powers of ten.", "at_100_C": {"easiest direction": {"r²SCAN": -3.9, "PBEsol": -7.2, "RPBE": 3.6, "spread": 10.8}, "perfect crystal": {"r²SCAN": -9.3, "PBEsol": -11.2, "RPBE": -6.4, "spread": 4.8}}, "at_400_C": {"easiest direction": {"r²SCAN": 3.9, "PBEsol": 2.0, "RPBE": 8.0, "spread": 6.0}, "perfect crystal": {"r²SCAN": 0.9, "PBEsol": -0.2, "RPBE": 2.4, "spread": 2.6}}}}, "structures": {"of": "As in place of Cu, with one Cu vacancy, at the interface, relaxed in r²SCAN", "cell_A": [[7.5849, 4.3791, 0.0], [-7.5849, 4.3791, 0.0], [0.0, 0.0, 22.9093]], "interface_at_z_A": 11.45, "symbols": "Ti Ti Ti N N N Ti Ti Ti N N N Ti Ti Ti N N N Cu Cu Cu Cu Cu Cu Cu Cu Cu Cu Cu Cu N N N Ti Ti Ti N N N Ti Ti Ti N N N N N N Ti Ti Ti N N N Ti Ti Ti N N N N N N Ti Ti Ti N N N Ti Ti Ti N N N Cu Cu Cu Cu Cu Cu Cu Cu Cu Cu Cu Cu Cu Cu Cu Cu Cu Cu Cu Cu Cu Cu Cu Cu Cu Cu Cu Cu Cu Cu Cu Cu Cu Cu Cu Cu Cu Cu Cu Cu Cu Cu Cu Cu Cu Cu Cu Cu Cu Cu Cu Cu Cu Cu Cu Cu Cu Cu Cu Cu Cu Cu Cu Cu Cu Cu Cu Cu Cu Cu As", "lowest_form_A": [[1.69, 2.92, 18.44], [1.68, 0.01, 18.44], [4.21, 1.46, 18.44], [-0.0, 2.92, 19.38], [5.05, 0.01, 19.52], [2.52, 1.47, 19.52], [-0.84, 7.3, 18.44], [-0.85, 4.39, 18.44], [1.68, 5.84, 18.44], [-2.53, 7.3, 19.38], [2.52, 4.38, 19.52], [-0.0, 5.84, 19.52], [4.22, 7.3, 18.44], [4.21, 4.39, 18.44], [6.73, 5.84, 18.44], [2.52, 7.3, 19.38], [7.58, 4.38, 19.52], [5.05, 5.84, 19.52], [-0.0, 2.92, 21.28], [1.27, 0.71, 21.13], [3.8, 0.76, 21.13], [2.5, 2.93, 21.13], [-2.53, 7.3, 21.28], [-1.26, 5.09, 21.13], [1.27, 5.14, 21.13], [-0.03, 7.31, 21.13], [2.52, 7.3, 21.28], [3.8, 5.09, 21.13], [6.33, 5.14, 21.13], [5.03, 7.31, 21.13], [0.0, 2.93, 12.39], [5.06, 0.01, 12.26], [2.52, 1.44, 12.26], [3.38, 0.01, 13.35], [0.86, 1.46, 13.32], [3.34, 2.93, 13.23], [1.68, 0.01, 14.67], [4.2, 1.47, 14.65], [1.69, 2.93, 14.64], [2.53, 1.47, 15.88], [-0.01, 2.93, 15.88], [5.05, 0.0, 15.89], [0.84, 1.47, 17.11], [3.36, 2.92, 17.11], [3.37, 0.01, 17.12], [-2.52, 7.3, 12.38], [2.52, 4.42, 12.25], [-0.01, 5.85, 12.26], [0.86, 4.39, 13.33], [-1.68, 5.84, 13.36], [0.83, 7.31, 13.34], [-0.84, 4.39, 14.66], [1.68, 5.85, 14.67], [-0.85, 7.31, 14.66], [-0.01, 5.84, 15.89], [-2.54, 7.31, 15.88], [2.53, 4.38, 15.88], [-1.69, 5.85, 17.12], [0.84, 7.31, 17.12], [0.84, 4.39, 17.11], [2.52, 7.31, 12.41], [7.58, 4.38, 12.25], [5.06, 5.85, 12.28], [5.9, 4.4, 13.35], [3.38, 5.85, 13.36], [5.9, 7.31, 13.35], [4.2, 4.38, 14.65], [6.74, 5.84, 14.66], [4.22, 7.31, 14.67], [5.05, 5.85, 15.89], [2.53, 7.31, 15.9], [7.58, 4.38, 15.89], [3.37, 5.84, 17.12], [5.9, 7.3, 17.12], [5.9, 4.39, 17.12], [1.26, 2.18, 0.32], [2.53, 0.01, 0.32], [5.05, 0.0, 0.27], [3.78, 2.19, 0.32], [2.52, 1.46, 2.38], [1.26, 3.65, 2.37], [-1.27, 3.66, 2.37], [-0.0, 1.46, 2.37], [1.26, 0.73, 4.44], [-0.0, 2.92, 4.44], [2.53, 2.92, 4.43], [3.79, 0.73, 4.43], [2.52, 0.0, 6.5], [1.26, 2.17, 6.49], [3.8, 2.18, 6.49], [5.05, -0.0, 6.49], [2.52, 1.45, 8.62], [-0.04, 1.41, 8.57], [-1.33, 3.65, 8.57], [3.72, 0.78, 10.69], [1.26, 0.77, 10.69], [-0.0, 2.92, 10.51], [-1.26, 6.56, 0.32], [0.0, 4.39, 0.32], [2.52, 4.38, 0.27], [1.25, 6.57, 0.32], [-0.01, 5.84, 2.38], [-1.26, 8.03, 2.37], [-3.8, 8.03, 2.37], [-2.53, 5.84, 2.38], [-1.26, 5.11, 4.45], [-2.53, 7.3, 4.43], [-0.0, 7.3, 4.43], [1.26, 5.11, 4.44], [-0.0, 4.38, 6.52], [-1.26, 6.56, 6.5], [1.26, 6.59, 6.5], [2.54, 4.39, 6.46], [-1.28, 8.02, 8.57], [-0.02, 5.86, 8.62], [-2.56, 5.83, 8.57], [-3.79, 8.04, 8.56], [0.01, 7.3, 10.67], [1.25, 5.08, 10.7], [-1.32, 5.14, 10.68], [-2.58, 7.31, 10.5], [3.79, 6.56, 0.32], [5.06, 4.39, 0.32], [7.58, 4.38, 0.27], [6.3, 6.57, 0.32], [5.05, 5.84, 2.38], [3.79, 8.03, 2.37], [1.26, 8.03, 2.37], [2.52, 5.84, 2.37], [3.79, 5.12, 4.44], [2.53, 7.3, 4.43], [5.06, 7.3, 4.44], [6.32, 5.11, 4.43], [5.06, 4.39, 6.5], [3.79, 6.58, 6.52], [6.3, 6.56, 6.5], [7.57, 4.37, 6.49], [3.78, 8.05, 8.58], [5.02, 5.83, 8.64], [2.52, 5.85, 8.58], [1.24, 8.05, 8.57], [5.06, 7.3, 10.68], [6.29, 5.1, 10.67], [3.74, 5.08, 10.71], [2.52, 7.3, 10.52], [1.3, 3.63, 8.6]], "top_of_the_easiest_route_A": [[1.69, 2.92, 18.44], [1.68, 0.01, 18.44], [4.21, 1.46, 18.44], [-0.0, 2.92, 19.38], [5.05, 0.01, 19.52], [2.52, 1.47, 19.52], [-0.84, 7.3, 18.44], [-0.85, 4.39, 18.44], [1.68, 5.84, 18.44], [-2.53, 7.3, 19.38], [2.52, 4.38, 19.52], [-0.0, 5.84, 19.52], [4.22, 7.3, 18.44], [4.21, 4.39, 18.44], [6.73, 5.84, 18.44], [2.52, 7.3, 19.38], [7.58, 4.38, 19.52], [5.05, 5.84, 19.52], [-0.0, 2.92, 21.28], [1.27, 0.71, 21.13], [3.8, 0.76, 21.13], [2.5, 2.93, 21.13], [-2.53, 7.3, 21.28], [-1.26, 5.09, 21.13], [1.27, 5.14, 21.13], [-0.03, 7.31, 21.13], [2.52, 7.3, 21.28], [3.8, 5.09, 21.13], [6.33, 5.14, 21.13], [5.03, 7.31, 21.13], [-0.03, 2.95, 12.4], [5.03, 0.02, 12.28], [2.52, 1.48, 12.32], [3.34, 0.03, 13.32], [0.82, 1.47, 13.27], [3.33, 2.96, 13.34], [1.66, 0.02, 14.66], [4.19, 1.47, 14.67], [1.66, 2.93, 14.68], [2.51, 1.47, 15.89], [-0.02, 2.93, 15.9], [5.04, 0.02, 15.9], [0.83, 1.47, 17.12], [3.36, 2.93, 17.12], [3.36, 0.02, 17.12], [-2.56, 7.33, 12.39], [2.47, 4.41, 12.39], [-0.03, 5.87, 12.29], [0.82, 4.41, 13.36], [-1.72, 5.87, 13.32], [0.81, 7.33, 13.34], [-0.87, 4.41, 14.68], [1.66, 5.86, 14.69], [-0.86, 7.32, 14.68], [-0.02, 5.85, 15.91], [-2.55, 7.31, 15.9], [2.51, 4.4, 15.91], [-1.7, 5.85, 17.12], [0.83, 7.31, 17.12], [0.83, 4.39, 17.12], [2.5, 7.31, 12.38], [7.54, 4.37, 12.3], [5.04, 5.89, 12.39], [5.86, 4.42, 13.34], [3.34, 5.87, 13.37], [5.87, 7.33, 13.37], [4.19, 4.4, 14.68], [6.73, 5.85, 14.68], [4.19, 7.33, 14.68], [5.04, 5.85, 15.91], [2.51, 7.31, 15.91], [7.57, 4.4, 15.89], [3.36, 5.85, 17.13], [5.89, 7.31, 17.12], [5.89, 4.39, 17.12], [1.3, 2.16, 0.3], [2.57, -0.01, 0.3], [5.09, -0.02, 0.26], [3.81, 2.17, 0.3], [2.6, 1.41, 2.35], [1.34, 3.61, 2.33], [-1.19, 3.61, 2.35], [0.07, 1.42, 2.34], [1.37, 0.67, 4.4], [0.12, 2.87, 4.4], [2.64, 2.85, 4.37], [3.9, 0.64, 4.37], [2.66, -0.14, 6.42], [1.43, 2.11, 6.44], [3.95, 2.06, 6.36], [5.2, -0.1, 6.45], [1.47, 3.5, 8.56], [2.78, 1.27, 8.4], [0.25, 1.39, 8.54], [-1.12, 3.57, 8.53], [4.04, 0.47, 10.57], [2.07, 1.84, 10.52], [0.0, 2.92, 10.5], [-1.23, 6.54, 0.3], [0.04, 4.37, 0.31], [2.56, 4.36, 0.25], [1.28, 6.55, 0.31], [0.07, 5.8, 2.37], [-1.19, 7.99, 2.33], [-3.72, 7.99, 2.32], [-2.46, 5.79, 2.33], [-1.16, 5.05, 4.42], [-2.41, 7.23, 4.36], [0.1, 7.25, 4.41], [1.36, 5.05, 4.39], [0.15, 4.31, 6.49], [-1.13, 6.48, 6.48], [1.36, 6.5, 6.44], [2.66, 4.29, 6.4], [-1.06, 7.9, 8.54], [0.17, 5.72, 8.62], [-2.34, 5.71, 8.53], [-3.61, 7.82, 8.32], [0.18, 7.13, 10.66], [1.52, 4.86, 10.65], [-1.13, 5.07, 10.68], [-2.5, 7.23, 10.49], [3.83, 6.54, 0.29], [5.1, 4.37, 0.3], [7.62, 4.36, 0.26], [6.34, 6.55, 0.3], [5.13, 5.8, 2.34], [3.87, 7.98, 2.33], [1.33, 7.99, 2.34], [2.59, 5.79, 2.33], [3.9, 5.04, 4.36], [2.63, 7.22, 4.37], [5.17, 7.23, 4.38], [6.44, 5.06, 4.38], [5.22, 4.29, 6.39], [3.94, 6.46, 6.41], [6.5, 6.51, 6.42], [7.72, 4.32, 6.47], [3.96, 7.88, 8.49], [5.35, 5.74, 8.43], [2.6, 5.76, 8.39], [1.4, 7.96, 8.55], [5.18, 6.96, 10.62], [6.8, 4.95, 10.57], [2.64, 7.18, 10.48], [3.91, 4.92, 10.12]]}, "run_times": ["search for forms and paths on the learned potential PET-MAD, 18 runs (107 to 147 atoms): 2 to 4,017 s each on 8 vCPUs (AMD EPYC, Intel Xeon).", "search for forms and paths on the learned potential PET-MAD, 2 runs (146 to 148 atoms): 1,399 to 7,816 s each on 16 vCPUs (AMD EPYC).", "force constants on the learned potential PET-MAD, from which DFT's optimiser starts, 10 runs (146 to 147 atoms): 50 to 197 s each on 8 vCPUs (AMD EPYC, Intel Xeon).", "r²SCAN relaxations of forms, paths and saddles in the DFT code, 17 runs (146 to 147 atoms): 11 to 123 s each on one H100.", "r²SCAN single point, with a search for lower electronic states, in the DFT code, 20 runs (107 to 147 atoms): 38 to 62 s each on one H100.", "PBEsol stresses of the perfect crystal, for its lattice, in the DFT code (1 atoms): 4 s on 16 vCPUs (AMD EPYC).", "PBEsol single point, with a search for lower electronic states, in the DFT code, 10 runs (107 to 147 atoms): 24 to 34 s each on one H100.", "RPBE stresses of the perfect crystal, for its lattice, in the DFT code (1 atoms): 5 s on 16 vCPUs (AMD EPYC).", "RPBE single point, with a search for lower electronic states, in the DFT code, 10 runs (107 to 147 atoms): 26 to 43 s each on one H100.", "r²SCAN relaxations of forms, paths and saddles in the DFT code, 4 runs (107 to 108 atoms): 261 to 684 s each on 8 vCPUs (AMD EPYC 9755)."]}